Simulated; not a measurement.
{"material": "amorphous SiO₂/largely crystalline HfO₂ with an oxide layer of 75% Ce and 25% Gd", "family": "dipole layers between amorphous silica and largely crystalline hafnia", "design": {"dopant": "Ce", "codopant": "Gd", "share": 25}, "added_cations_1e14_per_cm2": {"Ce": 5.44, "Gd": 1.81}, "method": "Learned potentials made this structure. NEP89 quenched the two films, and PET-MAD relaxed them, and then, with every mass set to 25 u, melted the middle of the stack at 5000 K, held it at 3200 K for 4.5 ps, cooled it to 1400 K in 9 ps and then to 100 K, and relaxed it. r²SCAN in VASP at 420 eV (PAW, Γ point, dipole correction) then relaxed it for up to 12 steps, towards 0.12 eV/Å. Atoms tagged 0 stayed where the potentials put them, and those tagged 2 moved as one body. A threshold shift is the vacuum step of a blank, which is the same stack with a layer of HfO₂, less this stack's. The learned potential is poor for open 4f shells, so it melted Y in place of Gd, and only the DFT relaxation tells the two apart. There Gd is trivalent, with its 4f electrons held in the core, so their levels are left out of the gap. Our DFT code has no PAW file of Eu, Gd or Yb with 4f in the core, so VASP calculated these cells. The undoped ones are our DFT code's.", "check_against_measurements": "This method missed its check: for six elements, differences between mean shifts were 0.32 V off, where 0.25 was allowed and predicting no change gives 0.44. That supports a large change's direction, and not its size. The other quantities are unchecked. No measured shift was compared for Ce. Measured with Gd alone, in other stacks: about −0.35 V from a cap of unknown dose, though +0.11 V without the gate's silicon overlayer (Caraveo-Frescas et al., Applied Physics Letters, 2012).", "limits": "There is no silicon channel, gate metal or fixed charge, and the layer was put at the interface by hand. The potentials have no explicit long-range electrostatics. PET-MAD's energies favour large dipoles more than r²SCAN's do, so it probably exaggerates differences between layers. The slab's free faces can set its gap. The melt's height is fixed by an assumed volume for each oxide, which the added thickness mostly repeats.", "note": "This is one small glass. Its step scatters from glass to glass by 0.6 to 1.2 V, depending on the layer, so only the mean of many is a prediction. A state's shares are of its weight inside VASP's PAW spheres, and another division would give other shares.", "zero_of_the_shifts": "The blank only adds HfO₂ to HfO₂, which should shift nothing, yet its vacuum step lies 0.26 ± 0.05 V from that of the stack with no layer, for an unknown cause. So the zero of these shifts is unsure by about that much, and those from the blank were mostly more negative than the measured ones.", "threshold_shift_of_all_cells_V": {"mean": -0.508, "standard_error": 0.065, "cells": 121, "mean_from_the_stack_with_no_layer": -0.233}, "r2SCAN": {"vacuum_step_hafnia_less_silica_eV": -1.599, "slab_gap_eV": 1.566, "highest_filled_state_shares": {"O": 0.85, "Si": 0.0, "Hf": 0.03, "Gd": 0.01, "Ce": 0.12}, "lowest_empty_state_shares": {"O": 0.01, "Si": 0.0, "Hf": 0.0, "Gd": 0.0, "Ce": 0.99}, "threshold_shift_V": -0.103, "largest_force_left_eV_per_angstrom": 0.369, "dopants": {"Ce": {"effective_coordination_number": 4.35, "oxygen_bond_angstrom": 2.186, "share_of_its_oxygens_on_Si": 0.33, "share_of_its_oxygens_on_Hf": 0.52}, "Gd": {"effective_coordination_number": 5.68, "oxygen_bond_angstrom": 2.302, "share_of_its_oxygens_on_Si": 0.08, "share_of_its_oxygens_on_Hf": 0.67}}, "Si_O_Si_bridges": 43, "oxygens_on_one_Si": 10, "O_O_bonds": 0}, "structure_from_the_learned_potentials": {"cell_angstrom": [10.5, 10.5, 29.0], "elements": "O O O O O Si Si Si Si O Si Si O O O O O O O O Si Si O O Si Si O O O O Si O O Si Si O O Si O O Si Si Si Si O Si O O O O O O Si Si O O O Si O O O O O Si O O O O O Si O O Hf O Hf Hf Hf Hf O O O O O O O O O O O Hf O O O O O O O O O O O O O O Hf Hf Hf O O O O O Hf Hf Hf O O O O O Hf Hf Hf Hf Hf Hf O Hf O Hf Hf O O O O O Hf Hf O O Hf O O O Gd O O Ce O O O O Ce Gd O O O Ce O Ce Ce O O O O O Ce", "tags": "01101001111001001110010101100011110000111111101110000111000000000011100122111121112121122122212112121221121221212121121212212222112211112122211211111111111111111111111", "positions_angstrom": [[1.5, 6.109, 8.456], [9.682, 3.285, 13.42], [2.941, 2.0, 11.922], [9.453, 1.032, 5.129], [5.772, 7.116, 11.228], [4.208, 8.184, 6.134], [9.647, 2.476, 5.924], [6.783, 7.387, 12.515], [1.888, 0.946, 11.271], [4.122, 9.735, 10.876], [6.888, 4.241, 9.324], [3.072, 6.487, 8.323], [7.533, 4.379, 7.825], [9.738, 10.162, 13.739], [8.498, 3.562, 5.511], [2.8, 2.696, 7.448], [2.085, 1.251, 9.683], [10.119, 5.353, 11.9], [8.594, 7.619, 15.64], [9.347, 2.106, 7.487], [7.524, 4.675, 6.239], [9.454, 4.796, 10.542], [7.769, 8.031, 7.568], [4.139, 3.454, 13.789], [6.704, 9.218, 7.598], [0.152, 6.932, 8.818], [0.305, 1.296, 11.599], [3.265, 4.152, 5.364], [8.193, 6.123, 5.854], [9.105, 8.671, 5.328], [0.145, 4.582, 13.27], [3.381, 5.941, 14.459], [9.258, 0.691, 9.635], [6.669, 1.814, 10.936], [9.963, 10.041, 5.64], [0.976, 9.902, 5.121], [5.645, 8.907, 6.413], [2.952, 1.328, 8.313], [6.367, 0.329, 10.516], [9.978, 3.296, 10.184], [4.204, 2.059, 12.927], [4.761, 5.995, 10.693], [9.564, 1.852, 10.745], [3.278, 4.802, 13.329], [0.248, 8.076, 9.934], [2.338, 2.895, 5.892], [8.157, 1.941, 11.596], [3.6, 6.7, 9.833], [5.514, 4.992, 9.67], [3.351, 7.867, 7.487], [0.69, 3.065, 5.759], [9.98, 10.101, 7.263], [4.397, 5.188, 6.002], [5.094, 10.209, 9.712], [5.793, 9.014, 8.907], [3.151, 8.841, 15.001], [5.934, 4.643, 5.799], [2.359, 10.478, 5.736], [3.961, 5.355, 7.57], [3.424, 9.337, 5.314], [2.252, 0.192, 7.368], [2.692, 1.472, 5.142], [4.458, 0.77, 8.576], [8.807, 7.499, 6.461], [10.143, 7.243, 7.324], [4.354, 6.725, 5.387], [1.906, 9.99, 11.982], [9.654, 5.769, 9.32], [6.614, 2.664, 9.566], [9.003, 0.622, 8.044], [7.481, 0.161, 7.614], [7.831, 4.664, 10.6], [4.119, 5.103, 23.45], [5.269, 3.352, 23.875], [8.225, 8.472, 19.811], [10.133, 8.855, 15.28], [0.432, 6.97, 18.645], [0.687, 10.32, 18.235], [0.019, 3.362, 23.879], [2.025, 1.449, 18.108], [6.974, 5.298, 18.183], [1.765, 3.381, 20.175], [2.827, 3.36, 23.826], [0.889, 10.241, 16.246], [5.59, 5.104, 22.061], [9.816, 1.158, 18.765], [9.817, 8.825, 18.623], [5.589, 8.605, 22.059], [0.016, 10.361, 23.874], [7.115, 10.26, 17.206], [8.074, 10.359, 23.824], [8.116, 8.609, 21.867], [5.59, 1.607, 22.056], [6.929, 3.404, 20.175], [2.824, 10.357, 23.822], [7.45, 10.351, 20.166], [5.606, 10.156, 16.077], [2.868, 1.612, 21.866], [4.296, 8.017, 17.539], [2.867, 8.611, 21.862], [4.271, 6.893, 19.98], [5.266, 10.356, 23.871], [5.264, 6.854, 23.874], [7.623, 4.628, 15.603], [5.65, 6.835, 18.493], [1.455, 10.362, 22.348], [3.134, 1.559, 19.779], [8.118, 5.108, 21.869], [0.015, 6.858, 23.875], [6.999, 8.461, 18.179], [8.073, 6.862, 23.825], [1.895, 8.54, 18.267], [6.708, 3.356, 22.349], [8.168, 1.77, 19.753], [1.458, 3.362, 22.351], [10.315, 2.964, 16.371], [9.455, 6.788, 20.075], [8.119, 1.611, 21.868], [10.422, 5.458, 14.582], [8.076, 3.359, 23.826], [3.117, 5.084, 19.654], [4.117, 8.605, 23.447], [9.367, 8.608, 23.452], [8.276, 5.126, 19.712], [6.704, 6.855, 22.35], [9.37, 5.108, 23.453], [2.823, 6.86, 23.817], [4.122, 1.605, 23.45], [1.727, 6.849, 20.242], [9.139, 5.811, 16.006], [6.706, 10.357, 22.349], [0.339, 8.611, 22.062], [7.403, 2.113, 14.567], [0.595, 7.243, 16.504], [9.414, 3.466, 19.766], [1.777, 5.351, 18.156], [9.371, 1.611, 23.453], [3.204, 8.669, 19.757], [0.34, 1.614, 22.063], [2.868, 5.106, 21.864], [1.453, 6.86, 22.346], [9.631, 5.42, 17.972], [7.05, 1.606, 18.057], [0.339, 5.11, 22.06], [9.477, 1.539, 14.859], [1.693, 10.322, 20.208], [4.368, 5.328, 17.9], [2.847, 7.019, 16.292], [6.915, 6.875, 20.233], [4.213, 3.25, 19.535], [5.625, 2.33, 12.088], [4.204, 10.384, 19.426], [3.848, 9.002, 12.931], [5.685, 3.442, 17.912], [7.023, 5.917, 13.184], [1.744, 4.333, 13.07], [0.507, 7.976, 13.61], [10.206, 8.859, 11.984], [8.742, 10.322, 16.187], [3.661, 0.361, 16.148], [0.466, 3.298, 18.195], [4.366, 2.102, 16.721], [4.154, 0.717, 13.807], [4.017, 5.259, 11.942], [5.79, 8.362, 13.396], [8.168, 8.083, 12.074], [7.212, 3.855, 13.69]]}, "structure_after_r2SCAN": {"cell_angstrom": [10.5, 10.5, 29.0], "elements": "O O O O O Si Si Si Si O Si Si O O O O O O O O Si Si O O Si Si O O O O Si O O Si Si O O Si O O Si Si Si Si O Si O O O O O O Si Si O O O Si O O O O O Si O O O O O Si O O Hf O Hf Hf Hf Hf O O O O O O O O O O O Hf O O O O O O O O O O O O O O Hf Hf Hf O O O O O Hf Hf Hf O O O O O Hf Hf Hf Hf Hf Hf O Hf O Hf Hf O O O O O Hf Hf O O Hf O O O Gd O O Ce O O O O Ce Gd O O O Ce O Ce Ce O O O O O Ce", "tags": "01101001111001001110010101100011110000111111101110000111000000000011100122111121112121122122212112121221121221212121121212212222112211112122211211111111111111111111111", "positions_angstrom": [[1.5, 6.109, 8.456], [9.911, 3.261, 13.338], [2.983, 2.102, 11.885], [9.453, 1.032, 5.129], [5.846, 7.101, 11.188], [4.208, 8.184, 6.134], [9.647, 2.476, 5.924], [6.837, 7.371, 12.492], [1.931, 1.006, 11.285], [4.058, 9.657, 10.79], [6.901, 4.226, 9.317], [3.072, 6.487, 8.323], [7.533, 4.379, 7.825], [9.906, 10.128, 13.786], [8.498, 3.562, 5.511], [2.8, 2.696, 7.448], [2.104, 1.264, 9.691], [10.118, 5.394, 11.887], [8.965, 7.686, 15.859], [9.347, 2.106, 7.487], [7.524, 4.675, 6.239], [9.473, 4.811, 10.527], [7.769, 8.031, 7.568], [4.087, 3.539, 13.789], [6.704, 9.218, 7.598], [0.166, 6.955, 8.816], [0.336, 1.293, 11.591], [3.265, 4.152, 5.364], [8.193, 6.123, 5.854], [9.105, 8.671, 5.328], [0.166, 4.697, 13.283], [3.642, 6.126, 14.424], [9.263, 0.706, 9.635], [6.695, 1.856, 10.956], [9.963, 10.041, 5.64], [0.976, 9.902, 5.121], [5.645, 8.907, 6.413], [2.952, 1.328, 8.313], [6.251, 0.378, 10.635], [10.015, 3.312, 10.185], [4.263, 2.212, 12.866], [4.799, 6.005, 10.669], [9.599, 1.862, 10.74], [3.364, 4.959, 13.355], [0.304, 8.096, 9.934], [2.338, 2.895, 5.892], [8.195, 1.95, 11.601], [3.636, 6.711, 9.818], [5.519, 4.953, 9.674], [3.351, 7.867, 7.487], [0.69, 3.065, 5.759], [9.98, 10.101, 7.263], [4.397, 5.188, 6.002], [5.077, 10.216, 9.71], [5.84, 9.042, 8.937], [3.514, 9.058, 15.043], [5.934, 4.643, 5.799], [2.359, 10.478, 5.736], [3.961, 5.355, 7.57], [3.424, 9.337, 5.314], [2.252, 0.192, 7.368], [2.692, 1.472, 5.142], [4.458, 0.77, 8.576], [8.807, 7.499, 6.461], [10.143, 7.243, 7.324], [4.354, 6.725, 5.387], [1.994, 10.093, 12.075], [9.654, 5.804, 9.323], [6.668, 2.639, 9.548], [9.003, 0.622, 8.044], [7.481, 0.161, 7.614], [7.852, 4.647, 10.594], [4.806, 5.406, 23.291], [5.956, 3.655, 23.716], [8.849, 8.748, 19.678], [10.465, 8.898, 15.331], [1.034, 7.244, 18.526], [1.246, 10.594, 18.118], [0.706, 3.665, 23.72], [2.622, 1.684, 17.913], [7.721, 5.706, 17.983], [2.402, 3.673, 20.017], [3.514, 3.663, 23.667], [1.158, 10.513, 16.124], [6.277, 5.406, 21.902], [10.436, 1.448, 18.683], [10.418, 9.087, 18.502], [6.276, 8.908, 21.9], [0.703, 10.664, 23.715], [7.463, 10.548, 17.282], [8.761, 10.662, 23.666], [8.803, 8.912, 21.708], [6.277, 1.91, 21.897], [7.597, 3.748, 20.055], [3.511, 10.66, 23.663], [8.067, 10.65, 19.971], [5.976, 10.394, 16.112], [3.555, 1.915, 21.708], [4.839, 8.351, 17.685], [3.554, 8.914, 21.703], [4.909, 7.126, 19.951], [5.953, 10.658, 23.712], [5.951, 7.156, 23.715], [7.516, 4.672, 15.678], [6.252, 7.13, 18.461], [2.142, 10.665, 22.19], [3.749, 1.854, 19.611], [8.804, 5.411, 21.71], [0.702, 7.161, 23.716], [7.524, 8.74, 18.164], [8.76, 7.165, 23.666], [2.461, 8.859, 18.118], [7.395, 3.659, 22.19], [8.786, 2.086, 19.613], [2.145, 3.665, 22.192], [10.596, 3.238, 16.334], [10.085, 7.071, 19.94], [8.806, 1.914, 21.709], [10.074, 5.486, 14.545], [8.763, 3.662, 23.667], [3.775, 5.335, 19.519], [4.804, 8.908, 23.288], [10.054, 8.911, 23.294], [8.936, 5.396, 19.606], [7.391, 7.158, 22.191], [10.057, 5.411, 23.294], [3.51, 7.163, 23.659], [4.809, 1.908, 23.291], [2.368, 7.179, 20.08], [9.089, 5.815, 16.207], [7.392, 10.66, 22.19], [1.026, 8.914, 21.904], [7.749, 2.182, 14.633], [1.212, 7.519, 16.419], [10.062, 3.742, 19.64], [2.42, 5.66, 18.033], [10.058, 1.914, 23.295], [3.844, 8.945, 19.564], [1.027, 1.917, 21.904], [3.555, 5.408, 21.706], [2.14, 7.162, 22.187], [10.278, 5.636, 17.88], [7.65, 1.964, 17.945], [1.026, 5.412, 21.902], [9.858, 1.566, 14.914], [2.342, 10.631, 20.055], [5.012, 5.669, 17.771], [3.401, 7.274, 16.286], [7.573, 7.127, 20.117], [4.811, 3.52, 19.282], [5.706, 2.517, 12.092], [4.833, 10.712, 19.256], [3.919, 9.084, 12.883], [6.311, 3.765, 17.492], [7.036, 5.918, 13.197], [1.779, 4.652, 13.212], [0.719, 7.981, 13.645], [10.277, 8.841, 12.028], [9.047, 10.426, 16.265], [4.091, 0.676, 16.024], [1.065, 3.575, 18.037], [4.886, 2.443, 16.466], [4.327, 0.832, 13.692], [4.037, 5.304, 11.919], [5.854, 8.384, 13.342], [8.235, 8.056, 12.078], [7.526, 3.872, 13.657]]}, "run_times": ["melt and quench of 2 cells with the learned potential PET-MAD, 64 runs (167 atoms): 2,707 to 6,148 s each on 4 vCPUs (AMD EPYC, Intel Xeon).", "r²SCAN relaxation in VASP, 127 runs (167 atoms): 1,610 to 22,745 s each on 16 vCPUs (AMD EPYC, Intel Xeon).", "HSE06 single point in VASP, 4 runs (167 atoms): 1,684 to 2,945 s each on 16 vCPUs (AMD EPYC, Intel Xeon).", "r²SCAN relaxation in VASP, with no result as it passed its time limit: 24,004 s on 16 vCPUs (Intel Xeon)."]}